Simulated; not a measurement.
{"formula": "TiNi14Cu", "space_group": "P4/mmm", "property": "electric field gradients and quadrupole couplings", "method": {"name": "r²SCAN", "program": "our DFT code", "known_error": "In our tests on 74 crystals, none a known magnet or with a U, 83 quadrupole couplings lay typically 10% from the measured ones, but small ones can be far off, and in four salts with nearly degenerate d orbitals Fe's Mössbauer splittings were mostly 1.6 to 3 times too large."}, "notes": ["The gradients are for atoms at rest. Vzz is the tensor's principal value of largest size. A coupling is the size of eQVzz/h, for the isotope's tabulated quadrupole moment Q (Stone, IAEA, INDC(NDS)-0833, 2021). A site's number counts its element's sites in the structure's order.", "The gradients are those of the magnetic state, whose order, uneven filling of the orbitals or slight distortion can give a site a gradient or an asymmetry that the structure's symmetry forbids. Where it makes a site's atoms differ, the largest is given. An NQR line leaves out the hyperfine field of that order, which would split it.", "The remaining notes are on the crystal's structure and ground state.", "r²SCAN can give a metal moments that are too large, or that the real one lacks, and can choose the wrong order."], "caution": "Some of these results are doubtful; see the notes after them.", "values": {"sites": {"Ti": {"Vzz_1e21_V_per_m2": -1.1, "asymmetry": 0.0, "isotope": "49Ti", "quadrupole_coupling_size_MHz": 6.55, "highest_NQR_line_MHz": 1.4}, "Ni1": {"Vzz_1e21_V_per_m2": 1.41, "asymmetry": 0.0, "isotope": "61Ni", "quadrupole_coupling_size_MHz": 5.51, "highest_NQR_line_MHz": 2.75}, "Ni2": {"Vzz_1e21_V_per_m2": -0.64, "asymmetry": 0.0, "isotope": "61Ni", "quadrupole_coupling_size_MHz": 2.49, "highest_NQR_line_MHz": 1.24}, "Ni3": {"Vzz_1e21_V_per_m2": 0.67, "asymmetry": 0.53, "isotope": "61Ni", "quadrupole_coupling_size_MHz": 2.64, "highest_NQR_line_MHz": 1.38}, "Ni4": {"Vzz_1e21_V_per_m2": 5.64, "asymmetry": 0.65, "isotope": "61Ni", "quadrupole_coupling_size_MHz": 22.1, "highest_NQR_line_MHz": 11.8}, "Ni5": {"Vzz_1e21_V_per_m2": -1.71, "asymmetry": 0.23, "isotope": "61Ni", "quadrupole_coupling_size_MHz": 6.72, "highest_NQR_line_MHz": 3.39}, "Cu": {"Vzz_1e21_V_per_m2": 0.16, "asymmetry": 0.0, "Vzz_axis": "along c", "isotope": "63Cu", "quadrupole_coupling_size_MHz": 0.877, "highest_NQR_line_MHz": 0.439}}}, "structure": {"cell": {"a": 4.963, "c": 7.023}, "sites": [["Ti", "1a", 0, 0, 0], ["Ni", "1b", 0, 0, 0.5], ["Ni", "1d", 0.5, 0.5, 0.5], ["Ni", "2e", 0, 0.5, 0.5], ["Ni", "2f", 0, 0.5, 0], ["Ni", "8r", 0.2515, 0.2515, 0.2549], ["Cu", "1c", 0.5, 0.5, 0]], "relaxed_in": "r²SCAN", "starting_structure": "a calculated one from the Alexandria database"}, "ground_state": {"method": "r²SCAN", "program": "our DFT code", "energy_above_hull_meV_per_atom": 51, "magnetic_order": "ferromagnetic"}, "notes_on_the_results": {"notes": ["By Löwdin's projections, Cu's d orbitals hold 9.74 electrons, and dxy + dx²−y² − (dxz + dyz)/2 − dz² is 0.00, with z along the axis of Vzz. These counts move charge from anions to cations, so they compare only between sites with like neighbours, and to about 0.03 electron. A positive imbalance makes Vzz more positive, but uneven p orbitals, which aren't counted, often outweigh it.", "The gradient at Ni1, Ni2, Ni3, Ni4 and Ni5 is less sure than the known error says. In our repeats of gradients over 0.3 × 10²¹ V/m² that passed our other checks, our DFT code's and VASP's sizes differed by over a quarter at 17 of 48 sites of Ni and 12 of 44 of Ir, against 4% of all others.", "At Ti, Ni1, Ni2, Ni3, Ni4 and Ni5, a coarser mesh of k-points may change the gradient by up to a quarter, or by 0.04 × 10²¹ V/m² where it is small."]}, "run_times": {"this_property": ["Our DFT code, r²SCAN single point with electric field gradients, 2 runs (16 atoms, spin-polarised): 31 s (490 k-points) and 3.1 min (1,134 k-points) on 16 vCPUs.", "Our DFT code, r²SCAN single point (16 atoms, 1,210 k-points, spin-polarised): 3.5 min on 16 vCPUs (Intel Xeon).", "Together these used 1.9 vCPU-hours."]}}